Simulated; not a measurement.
{"material": "amorphous Ta₀.₆Si₀.₄O₂.₃ on Ge", "family": "amorphous insulators on silicon, germanium and other cubic channels", "design": {"channel": "Ge", "host": "Ta", "guest": "Si", "share": 0.4, "nitrogen": 0}, "what": "one periodic stack of amorphous Ta₀.₆Si₀.₄O₂.₃ and Ge(001), with two interfaces", "formula": "Ta24Ge88O108Si16", "method": "A stack is periodic, with two abrupt interfaces on Ge(001), and has no native oxide, interlayer, hydrogen or fixed charge. The insulator has just enough extra anions to take the electrons of the faces' cut bonds. The insulator was melted and quenched between the faces by the learned potential PET-MAD, with every mass set to 25 u, under restraints that keep the channel whole, its back bonds free of anions, the anions apart and the film unpolarised. Then r²SCAN relaxed it for up to about eight steps at one k-point, with the channel's inner planes held, and lined up the two sides by the potentials at their atoms. The insulator's edges are medians over 6 cells of the glass alone, which PET-MAD quenched and r²SCAN relaxed. They are from PBE0 with 1/ε∞ of exact exchange, in one snapshot of PET-MAD's zero-point and 300 K vibrations. The channel's edges are HSE06's at r²SCAN's lattice, with the valence edge raised as spin–orbit coupling raises r²SCAN's. The code is our DFT code, but for the channel's lattice and spin–orbit shift and the glass's ε∞, which are VASP's.", "check_against_measurements": {"summary": "This method failed its check, against internal photoemission from one group on 12 channels and photoemission from seven groups on silicon. Between channels, a change in the insulator's conduction edge over the channel's valence edge was 0.68 eV off (root mean square), where 0.5 was allowed and predicting no change gives 0.70. A change of insulator was 0.69 eV off for electrons, against 0.64, and 0.87 for holes, against 0.92. Without silica, both were about twice as far off as predicting no change. Against internal photoemission, the conduction edges of insulators other than silica lay 0.5 eV too low on silicon, on average, and 0.5 eV too high on germanium. Barriers for holes were 0.7 eV too high on average, and Al₂O₃'s and HfO₂'s on silicon 0.9 to 2.3 eV too high. Nine of the alloy channels weren't compared, SiGe among them. The channel's gap, which the barrier for electrons subtracts, is unchecked, as are the density, the permittivity and the bonds.", "properties": {}}, "caveats": ["The potential feels no long-range field, and it sets where the ions near the interface end up, and so the interface's dipole. Melting eight pairs again in r²SCAN moved their mean barriers by up to 0.7 eV, and the standard errors leave that out.", "A stack has a gap if r²SCAN gives it over 0.3 eV at its one k-point. The others are averaged in, and the mean is unsound if they are the majority.", "By our own rule, a cell is partly crystallised if its cations' strongest Bragg peak is over half a perfect crystal's. Glassy ones have 0.15 to 0.4 of it, and some lie between.", "The hybrid's gaps of these glasses can miss those of real films by about 2 eV either way. Silica's is 9.9 eV against a measured 8.9 (Afanas'ev and Stesmans, 2000)."], "this_stack": {"electron_barrier_ev": 2.406, "hole_barrier_ev": 3.355, "r2scan_gap_at_one_k_point_ev": 0.597}, "mean_of_all_stacks": {"electron_barrier_ev": 2.272, "hole_barrier_ev": 3.49, "percent_with_a_gap": 100.0}, "partly_crystallised": false, "strongest_bragg_peak_of_the_cations": 0.187, "mean_atom_of_the_channel_faces": {"bonds_to_insulator_anions": 2.0, "bonds_to_insulator_cations": 0.0, "bonds_along_the_face": 0.0, "share_with_under_four_bonds": 0.062}, "largest_force_left_ev_angstrom": 0.078, "quench_ps": 13.8, "structure_from_learned_potential": {"lattice_angstrom": [[11.361, 0.0, 0.0], [0.0, 11.361, 0.0], [0.0, 0.0, 34.388]], "sites_fractional": [["Ge", 0.9828, 0.9802, 0.4235], ["Ge", 0.2687, 0.2786, 0.4111], ["Ge", 0.012, 0.5044, 0.4063], ["Ge", 0.2812, 0.8009, 0.4132], ["Ge", 0.5079, 0.0018, 0.4136], ["Ge", 0.781, 0.3099, 0.4184], ["Ge", 0.4662, 0.4978, 0.4261], ["Ge", 0.7643, 0.7721, 0.4066], ["Ge", 0.1343, 0.3787, 0.3667], ["Ge", 0.3829, 0.1349, 0.3733], ["Ge", 0.1294, 0.895, 0.3733], ["Ge", 0.3724, 0.6338, 0.3767], ["Ge", 0.6208, 0.3974, 0.378], ["Ge", 0.8802, 0.1382, 0.3808], ["Ge", 0.6263, 0.8844, 0.3679], ["Ge", 0.8827, 0.6329, 0.3691], ["Ge", 0.0012, 0.2484, 0.3321], ["Ge", 0.2557, 0.0117, 0.331], ["Ge", 0.0092, 0.7607, 0.331], ["Ge", 0.2573, 0.5096, 0.3303], ["Ge", 0.5086, 0.2599, 0.3331], ["Ge", 0.7596, 0.0128, 0.3324], ["Ge", 0.5001, 0.7487, 0.3316], ["Ge", 0.7512, 0.5048, 0.3316], ["Ge", 0.125, 0.125, 0.2891], ["Ge", 0.375, 0.375, 0.2891], ["Ge", 0.125, 0.625, 0.2891], ["Ge", 0.375, 0.875, 0.2891], ["Ge", 0.625, 0.125, 0.2891], ["Ge", 0.875, 0.375, 0.2891], ["Ge", 0.625, 0.625, 0.2891], ["Ge", 0.875, 0.875, 0.2891], ["Ge", 0.0, 0.0, 0.2478], ["Ge", 0.25, 0.25, 0.2478], ["Ge", 0.0, 0.5, 0.2478], ["Ge", 0.25, 0.75, 0.2478], ["Ge", 0.5, 0.0, 0.2478], ["Ge", 0.75, 0.25, 0.2478], ["Ge", 0.5, 0.5, 0.2478], ["Ge", 0.75, 0.75, 0.2478], ["Ge", 0.125, 0.375, 0.2065], ["Ge", 0.375, 0.125, 0.2065], ["Ge", 0.125, 0.875, 0.2065], ["Ge", 0.375, 0.625, 0.2065], ["Ge", 0.625, 0.375, 0.2065], ["Ge", 0.875, 0.125, 0.2065], ["Ge", 0.625, 0.875, 0.2065], ["Ge", 0.875, 0.625, 0.2065], ["Ge", 0.0, 0.25, 0.1652], ["Ge", 0.25, 0.0, 0.1652], ["Ge", 0.0, 0.75, 0.1652], ["Ge", 0.25, 0.5, 0.1652], ["Ge", 0.5, 0.25, 0.1652], ["Ge", 0.75, 0.0, 0.1652], ["Ge", 0.5, 0.75, 0.1652], ["Ge", 0.75, 0.5, 0.1652], ["Ge", 0.125, 0.125, 0.1239], ["Ge", 0.375, 0.375, 0.1239], ["Ge", 0.125, 0.625, 0.1239], ["Ge", 0.375, 0.875, 0.1239], ["Ge", 0.625, 0.125, 0.1239], ["Ge", 0.875, 0.375, 0.1239], ["Ge", 0.625, 0.625, 0.1239], ["Ge", 0.875, 0.875, 0.1239], ["Ge", 0.001, 0.9999, 0.0802], ["Ge", 0.247, 0.2504, 0.0814], ["Ge", 0.9983, 0.5014, 0.0812], ["Ge", 0.2457, 0.7537, 0.0829], ["Ge", 0.4958, 0.0072, 0.0836], ["Ge", 0.7453, 0.2518, 0.0835], ["Ge", 0.5041, 0.4997, 0.084], ["Ge", 0.7494, 0.7468, 0.0847], ["Ge", 0.1234, 0.3759, 0.0394], ["Ge", 0.3734, 0.1274, 0.0398], ["Ge", 0.1214, 0.8672, 0.0378], ["Ge", 0.3772, 0.6278, 0.0465], ["Ge", 0.607, 0.3593, 0.0429], ["Ge", 0.8673, 0.1286, 0.042], ["Ge", 0.6243, 0.8774, 0.0483], ["Ge", 0.8562, 0.6143, 0.0417], ["Ge", 0.9701, 0.2707, 0.0018], ["Ge", 0.2761, 0.9712, 0.9997], ["Ge", 0.9598, 0.7584, 0.0029], ["Ge", 0.2709, 0.4968, 0.0049], ["Ge", 0.4567, 0.2702, 0.992], ["Ge", 0.7573, 0.9784, 0.0048], ["Ge", 0.4905, 0.7695, 0.0075], ["Ge", 0.7465, 0.4649, 0.0006], ["O", 0.2379, 0.9835, 0.9493], ["O", 0.4471, 0.1431, 0.6396], ["Ta", 0.7995, 0.1496, 0.8662], ["O", 0.6767, 0.9766, 0.9586], ["Ta", 0.1899, 0.7722, 0.7895], ["O", 0.0621, 0.8542, 0.8106], ["O", 0.8327, 0.2808, 0.6186], ["O", 0.7245, 0.2325, 0.9078], ["O", 0.4069, 0.9026, 0.6375], ["O", 0.1741, 0.7706, 0.6613], ["O", 0.6882, 0.4909, 0.9529], ["O", 0.1105, 0.5558, 0.4417], ["Ta", 0.8498, 0.755, 0.6673], ["O", 0.5079, 0.9196, 0.8146], ["O", 0.7933, 0.9112, 0.6792], ["O", 0.5579, 0.0015, 0.6852], ["O", 0.9602, 0.6874, 0.9569], ["O", 0.4336, 0.3447, 0.6024], ["Ta", 0.2358, 0.7863, 0.5141], ["O", 0.8507, 0.6035, 0.8632], ["Ta", 0.0426, 0.9622, 0.8545], ["O", 0.9198, 0.2983, 0.691], ["O", 0.6273, 0.6996, 0.5201], ["O", 0.7459, 0.1579, 0.6794], ["O", 0.7104, 0.7512, 0.8202], ["O", 0.101, 0.4202, 0.732], ["Si", 0.8391, 0.4616, 0.7616], ["Si", 0.791, 0.2118, 0.7772], ["O", 0.9101, 0.7645, 0.6219], ["O", 0.1686, 0.2071, 0.9043], ["Ta", 0.708, 0.5742, 0.8376], ["Ta", 0.2425, 0.0458, 0.7401], ["O", 0.8128, 0.3644, 0.5444], ["O", 0.5012, 0.4251, 0.8069], ["O", 0.1885, 0.3863, 0.491], ["O", 0.8964, 0.5044, 0.7204], ["O", 0.4793, 0.3498, 0.9018], ["Si", 0.1151, 0.8066, 0.7014], ["O", 0.9801, 0.7588, 0.7026], ["Si", 0.1198, 0.2615, 0.4857], ["O", 0.3247, 0.7199, 0.8149], ["O", 0.2467, 0.7521, 0.5698], ["O", 0.8403, 0.8112, 0.5144], ["Si", 0.0392, 0.1646, 0.9151], ["Ta", 0.6346, 0.849, 0.9274], ["O", 0.2965, 0.7458, 0.9151], ["O", 0.2135, 0.9192, 0.8687], ["Si", 0.1335, 0.5188, 0.4884], ["O", 0.4059, 0.7522, 0.5067], ["O", 0.8805, 0.8747, 0.4069], ["Ta", 0.1168, 0.46, 0.7839], ["Si", 0.9672, 0.8876, 0.5146], ["O", 0.991, 0.818, 0.8824], ["O", 0.3623, 0.2084, 0.9546], ["O", 0.5003, 0.5583, 0.4716], ["O", 0.5093, 0.6709, 0.7768], ["Ta", 0.9287, 0.69, 0.903], ["Ta", 0.2329, 0.5868, 0.9109], ["O", 0.1178, 0.3101, 0.8088], ["O", 0.2514, 0.2778, 0.6417], ["O", 0.4614, 0.5632, 0.549], ["Ta", 0.3186, 0.2774, 0.9066], ["O", 0.7118, 0.3961, 0.6703], ["O", 0.5779, 0.7427, 0.9638], ["O", 0.1836, 0.7362, 0.7367], ["O", 0.7944, 0.5708, 0.494], ["O", 0.9792, 0.286, 0.4849], ["O", 0.5905, 0.2749, 0.9661], ["Si", 0.6871, 0.513, 0.6424], ["O", 0.2197, 0.6107, 0.5072], ["O", 0.9408, 0.2206, 0.8852], ["Ta", 0.3894, 0.2965, 0.8028], ["O", 0.2515, 0.4191, 0.9208], ["O", 0.3063, 0.1448, 0.58], ["Ta", 0.6331, 0.3649, 0.9192], ["Si", 0.0658, 0.187, 0.7926], ["Si", 0.9958, 0.4179, 0.6982], ["Si", 0.4338, 0.0208, 0.6613], ["O", 0.2227, 0.5908, 0.9672], ["O", 0.1701, 0.2094, 0.4436], ["O", 0.5529, 0.5274, 0.6298], ["Si", 0.8529, 0.3926, 0.5886], ["O", 0.2415, 0.4602, 0.5911], ["O", 0.3965, 0.876, 0.985], ["O", 0.0036, 0.9835, 0.5481], ["O", 0.8926, 0.426, 0.4293], ["O", 0.1005, 0.0911, 0.8252], ["O", 0.328, 0.5523, 0.8658], ["O", 0.0024, 0.5062, 0.5061], ["Si", 0.4969, 0.6457, 0.5108], ["O", 0.2379, 0.9495, 0.5293], ["O", 0.3723, 0.3747, 0.4347], ["O", 0.316, 0.2784, 0.8492], ["O", 0.0647, 0.4461, 0.6594], ["O", 0.0126, 0.1946, 0.96], ["O", 0.4959, 0.8791, 0.897], ["O", 0.3388, 0.1862, 0.7659], ["Si", 0.7996, 0.2836, 0.6642], ["Ta", 0.5143, 0.0417, 0.8521], ["O", 0.3986, 0.4171, 0.9908], ["Ta", 0.4183, 0.5745, 0.8195], ["O", 0.7414, 0.5394, 0.785], ["O", 0.7714, 0.4991, 0.6048], ["O", 0.6872, 0.4438, 0.8707], ["Ta", 0.7029, 0.0192, 0.7066], ["O", 0.6628, 0.8816, 0.745], ["O", 0.3904, 0.0702, 0.887], ["Ta", 0.1271, 0.3611, 0.6125], ["O", 0.1881, 0.9506, 0.6064], ["O", 0.2936, 0.4534, 0.7918], ["O", 0.0777, 0.5997, 0.8956], ["O", 0.7137, 0.7485, 0.4532], ["O", 0.5068, 0.1765, 0.8231], ["Ta", 0.3182, 0.9102, 0.9082], ["O", 0.6632, 0.0357, 0.8752], ["O", 0.3559, 0.6507, 0.6245], ["O", 0.7286, 0.1043, 0.7554], ["O", 0.7436, 0.3174, 0.4674], ["O", 0.8811, 0.0139, 0.8482], ["O", 0.9885, 0.4281, 0.5877], ["O", 0.1208, 0.6179, 0.8009], ["O", 0.153, 0.1668, 0.5175], ["O", 0.2708, 0.9302, 0.7767], ["O", 0.8713, 0.3796, 0.9854], ["O", 0.0649, 0.786, 0.5146], ["O", 0.9479, 0.4547, 0.7919], ["O", 0.7418, 0.2238, 0.8224], ["O", 0.9727, 0.9685, 0.4737], ["Ta", 0.4088, 0.5161, 0.5981], ["O", 0.7363, 0.6306, 0.6663], ["O", 0.1298, 0.9446, 0.7136], ["O", 0.5486, 0.6197, 0.851], ["Si", 0.3586, 0.2277, 0.6139], ["Ta", 0.8654, 0.4143, 0.4955], ["O", 0.4123, 0.8818, 0.4222], ["Ta", 0.1571, 0.066, 0.5623], ["O", 0.8685, 0.8792, 0.9902], ["Si", 0.7528, 0.708, 0.4973], ["O", 0.2137, 0.8036, 0.4572], ["O", 0.0324, 0.0256, 0.907], ["O", 0.773, 0.3357, 0.756], ["O", 0.9269, 0.1875, 0.7862], ["Ta", 0.2723, 0.8123, 0.6187], ["O", 0.7653, 0.7696, 0.9099], ["O", 0.3444, 0.0372, 0.6983], ["Ta", 0.5969, 0.8048, 0.7868], ["O", 0.0897, 0.2114, 0.5916], ["O", 0.118, 0.1525, 0.7507]]}, "structure_after_r2scan": {"lattice_angstrom": [[11.361, 0.0, 0.0], [0.0, 11.361, 0.0], [0.0, 0.0, 34.388]], "sites_fractional": [["Ge", 0.9798, 0.9641, 0.4211], ["Ge", 0.2676, 0.2642, 0.4078], ["Ge", 0.0054, 0.4943, 0.4047], ["Ge", 0.2689, 0.7782, 0.4088], ["Ge", 0.4862, 0.9816, 0.4293], ["Ge", 0.7783, 0.2966, 0.4149], ["Ge", 0.4678, 0.482, 0.4221], ["Ge", 0.7562, 0.7675, 0.4041], ["Ge", 0.1319, 0.372, 0.3651], ["Ge", 0.3924, 0.1189, 0.3735], ["Ge", 0.1246, 0.8841, 0.3705], ["Ge", 0.3752, 0.6219, 0.3741], ["Ge", 0.6199, 0.3856, 0.3755], ["Ge", 0.8806, 0.1294, 0.3795], ["Ge", 0.6122, 0.8937, 0.3709], ["Ge", 0.8781, 0.6269, 0.3676], ["Ge", 0.9978, 0.2442, 0.331], ["Ge", 0.2551, 0.008, 0.3314], ["Ge", 0.0032, 0.7554, 0.3298], ["Ge", 0.255, 0.5046, 0.3293], ["Ge", 0.5031, 0.2534, 0.3319], ["Ge", 0.7545, 0.0059, 0.3327], ["Ge", 0.5011, 0.7506, 0.332], ["Ge", 0.7474, 0.4996, 0.3307], ["Ge", 0.125, 0.125, 0.2891], ["Ge", 0.375, 0.375, 0.2891], ["Ge", 0.125, 0.625, 0.2891], ["Ge", 0.375, 0.875, 0.2891], ["Ge", 0.625, 0.125, 0.2891], ["Ge", 0.875, 0.375, 0.2891], ["Ge", 0.625, 0.625, 0.2891], ["Ge", 0.875, 0.875, 0.2891], ["Ge", 0.0, 0.0, 0.2478], ["Ge", 0.25, 0.25, 0.2478], ["Ge", 0.0, 0.5, 0.2478], ["Ge", 0.25, 0.75, 0.2478], ["Ge", 0.5, 0.0, 0.2478], ["Ge", 0.75, 0.25, 0.2478], ["Ge", 0.5, 0.5, 0.2478], ["Ge", 0.75, 0.75, 0.2478], ["Ge", 0.125, 0.375, 0.2065], ["Ge", 0.375, 0.125, 0.2065], ["Ge", 0.125, 0.875, 0.2065], ["Ge", 0.375, 0.625, 0.2065], ["Ge", 0.625, 0.375, 0.2065], ["Ge", 0.875, 0.125, 0.2065], ["Ge", 0.625, 0.875, 0.2065], ["Ge", 0.875, 0.625, 0.2065], ["Ge", 0.0, 0.25, 0.1652], ["Ge", 0.25, 0.0, 0.1652], ["Ge", 0.0, 0.75, 0.1652], ["Ge", 0.25, 0.5, 0.1652], ["Ge", 0.5, 0.25, 0.1652], ["Ge", 0.75, 0.0, 0.1652], ["Ge", 0.5, 0.75, 0.1652], ["Ge", 0.75, 0.5, 0.1652], ["Ge", 0.125, 0.125, 0.1239], ["Ge", 0.375, 0.375, 0.1239], ["Ge", 0.125, 0.625, 0.1239], ["Ge", 0.375, 0.875, 0.1239], ["Ge", 0.625, 0.125, 0.1239], ["Ge", 0.875, 0.375, 0.1239], ["Ge", 0.625, 0.625, 0.1239], ["Ge", 0.875, 0.875, 0.1239], ["Ge", 0.004, 0.9956, 0.0805], ["Ge", 0.2486, 0.2459, 0.0814], ["Ge", 0.9992, 0.4976, 0.0806], ["Ge", 0.2508, 0.749, 0.0823], ["Ge", 0.498, 0.0038, 0.0835], ["Ge", 0.7481, 0.2494, 0.0832], ["Ge", 0.5077, 0.4975, 0.0832], ["Ge", 0.7513, 0.7429, 0.0838], ["Ge", 0.1246, 0.3689, 0.0384], ["Ge", 0.3732, 0.1192, 0.0391], ["Ge", 0.1229, 0.8599, 0.0373], ["Ge", 0.3825, 0.6241, 0.0434], ["Ge", 0.6083, 0.3538, 0.0418], ["Ge", 0.8705, 0.1231, 0.0418], ["Ge", 0.6252, 0.8742, 0.0468], ["Ge", 0.8546, 0.6065, 0.0396], ["Ge", 0.9731, 0.2602, 0.9999], ["Ge", 0.2757, 0.9623, 0.9988], ["Ge", 0.9614, 0.7517, 0.003], ["Ge", 0.2769, 0.4835, 0.0045], ["Ge", 0.4617, 0.2569, 0.9927], ["Ge", 0.7634, 0.9721, 0.0043], ["Ge", 0.4962, 0.7674, 0.0039], ["Ge", 0.7484, 0.4518, 0.9973], ["O", 0.2315, 0.9682, 0.9488], ["O", 0.4483, 0.1152, 0.6321], ["Ta", 0.8034, 0.1144, 0.8644], ["O", 0.6878, 0.9747, 0.9572], ["Ta", 0.1849, 0.7396, 0.782], ["O", 0.0725, 0.8259, 0.8091], ["O", 0.8221, 0.2467, 0.6147], ["O", 0.7256, 0.1969, 0.9057], ["O", 0.4045, 0.8778, 0.6371], ["O", 0.1612, 0.746, 0.6537], ["O", 0.6911, 0.4672, 0.9485], ["O", 0.1006, 0.5439, 0.4409], ["Ta", 0.8303, 0.7286, 0.66], ["O", 0.5032, 0.8828, 0.8163], ["O", 0.7631, 0.8802, 0.6729], ["O", 0.5338, 0.9897, 0.6891], ["O", 0.9662, 0.6792, 0.9568], ["O", 0.4317, 0.3194, 0.5941], ["Ta", 0.2338, 0.7642, 0.5099], ["O", 0.8402, 0.5821, 0.8662], ["Ta", 0.0532, 0.9316, 0.8546], ["O", 0.9107, 0.2628, 0.6866], ["O", 0.6232, 0.6815, 0.517], ["O", 0.7323, 0.1255, 0.6759], ["O", 0.7069, 0.7177, 0.8163], ["O", 0.0954, 0.3762, 0.7285], ["Si", 0.8381, 0.4235, 0.7605], ["Si", 0.7906, 0.1731, 0.7768], ["O", 0.8805, 0.739, 0.6133], ["O", 0.1683, 0.1878, 0.9049], ["Ta", 0.7077, 0.5405, 0.8362], ["Ta", 0.2298, 0.0166, 0.7341], ["O", 0.8064, 0.3366, 0.541], ["O", 0.4949, 0.3861, 0.803], ["O", 0.1814, 0.3662, 0.4864], ["O", 0.8923, 0.4659, 0.7185], ["O", 0.4857, 0.3181, 0.899], ["Si", 0.1007, 0.7787, 0.6941], ["O", 0.9642, 0.7354, 0.6934], ["Si", 0.113, 0.2414, 0.4809], ["O", 0.3182, 0.6827, 0.8062], ["O", 0.2647, 0.7366, 0.5648], ["O", 0.8385, 0.7881, 0.513], ["Si", 0.0385, 0.1422, 0.914], ["Ta", 0.6486, 0.8507, 0.9243], ["O", 0.2948, 0.7218, 0.9145], ["O", 0.2208, 0.8979, 0.8701], ["Si", 0.1265, 0.4988, 0.4865], ["O", 0.4036, 0.7307, 0.498], ["O", 0.8733, 0.8688, 0.4012], ["Ta", 0.1145, 0.4248, 0.7795], ["Si", 0.9647, 0.864, 0.5122], ["O", 0.0024, 0.785, 0.8797], ["O", 0.3696, 0.1886, 0.9545], ["O", 0.506, 0.538, 0.4678], ["O", 0.5068, 0.6335, 0.774], ["Ta", 0.9309, 0.6667, 0.9035], ["Ta", 0.2322, 0.5609, 0.9091], ["O", 0.1235, 0.2754, 0.8053], ["O", 0.2546, 0.2509, 0.6358], ["O", 0.4551, 0.5457, 0.5446], ["Ta", 0.3234, 0.2477, 0.9058], ["O", 0.7018, 0.3622, 0.6668], ["O", 0.5896, 0.7458, 0.9616], ["O", 0.1658, 0.7044, 0.7288], ["O", 0.7894, 0.5506, 0.4908], ["O", 0.9723, 0.2664, 0.479], ["O", 0.5942, 0.252, 0.965], ["Si", 0.6796, 0.4798, 0.6393], ["O", 0.2156, 0.5886, 0.5052], ["O", 0.9423, 0.1924, 0.8819], ["Ta", 0.3836, 0.2584, 0.8007], ["O", 0.263, 0.3956, 0.9171], ["O", 0.3058, 0.1218, 0.5727], ["Ta", 0.6377, 0.3324, 0.9177], ["Si", 0.0653, 0.1531, 0.7916], ["Si", 0.9891, 0.3799, 0.6952], ["Si", 0.4232, 0.0029, 0.6584], ["O", 0.2218, 0.5644, 0.9646], ["O", 0.1657, 0.1921, 0.4387], ["O", 0.5468, 0.4965, 0.6253], ["Si", 0.8466, 0.3595, 0.5857], ["O", 0.2355, 0.4343, 0.5869], ["O", 0.3951, 0.8667, 0.98], ["O", 0.0014, 0.9605, 0.5452], ["O", 0.8857, 0.4142, 0.4261], ["O", 0.1074, 0.058, 0.8232], ["O", 0.3233, 0.533, 0.8617], ["O", 0.9968, 0.4821, 0.5051], ["Si", 0.4944, 0.6259, 0.5065], ["O", 0.2339, 0.9285, 0.5235], ["O", 0.3667, 0.3657, 0.4302], ["O", 0.316, 0.2481, 0.848], ["O", 0.0597, 0.41, 0.6566], ["O", 0.0031, 0.1753, 0.958], ["O", 0.4952, 0.861, 0.8974], ["O", 0.3274, 0.1508, 0.7632], ["Si", 0.789, 0.2491, 0.6606], ["Ta", 0.5119, 0.0069, 0.8529], ["O", 0.3993, 0.4017, 0.9875], ["Ta", 0.414, 0.5384, 0.8151], ["O", 0.743, 0.504, 0.7836], ["O", 0.7673, 0.4667, 0.6024], ["O", 0.6927, 0.4057, 0.8668], ["Ta", 0.6879, 0.9885, 0.7044], ["O", 0.6483, 0.851, 0.7428], ["O", 0.3911, 0.0503, 0.8879], ["Ta", 0.125, 0.3323, 0.6092], ["O", 0.1916, 0.9276, 0.6013], ["O", 0.29, 0.4221, 0.7885], ["O", 0.0742, 0.5673, 0.8959], ["O", 0.7154, 0.7345, 0.4512], ["O", 0.4981, 0.1352, 0.8206], ["Ta", 0.3215, 0.8859, 0.9114], ["O", 0.6656, 0.9958, 0.8757], ["O", 0.3502, 0.6228, 0.6211], ["O", 0.7387, 0.0657, 0.7523], ["O", 0.7375, 0.2999, 0.4636], ["O", 0.8872, 0.9789, 0.8486], ["O", 0.9827, 0.3936, 0.585], ["O", 0.112, 0.5855, 0.7922], ["O", 0.1434, 0.1447, 0.5125], ["O", 0.27, 0.8928, 0.7664], ["O", 0.874, 0.3679, 0.9824], ["O", 0.0631, 0.7626, 0.5121], ["O", 0.9477, 0.4141, 0.7903], ["O", 0.7308, 0.177, 0.8205], ["O", 0.9668, 0.9424, 0.4708], ["Ta", 0.4036, 0.4916, 0.5933], ["O", 0.7264, 0.5967, 0.6634], ["O", 0.1167, 0.9155, 0.7073], ["O", 0.5471, 0.58, 0.8473], ["Si", 0.3598, 0.2023, 0.607], ["Ta", 0.8589, 0.3933, 0.4929], ["O", 0.3886, 0.8762, 0.4073], ["Ta", 0.1553, 0.0433, 0.5574], ["O", 0.875, 0.8746, 0.9889], ["Si", 0.7498, 0.6882, 0.495], ["O", 0.2084, 0.7882, 0.4538], ["O", 0.036, 0.0025, 0.906], ["O", 0.773, 0.2968, 0.7552], ["O", 0.9245, 0.1559, 0.7906], ["Ta", 0.273, 0.7898, 0.6152], ["O", 0.778, 0.7654, 0.9097], ["O", 0.3165, 0.0314, 0.6887], ["Ta", 0.5887, 0.7712, 0.7852], ["O", 0.0881, 0.1824, 0.5881], ["O", 0.1027, 0.1167, 0.7481]]}, "definitions": "The barrier for holes is the channel's valence edge less the insulator's, and that for electrons is the insulator's conduction edge less the channel's. By our own rule, the glass's valence edge passes over one filled level for every 20 anions, which in oxides usually puts it 0.2 to 0.7 eV under the highest, and with nitrogen can put it further. Its conduction edge passes over up to as many empty levels that are spread over fewer than ten atoms.", "run_times": ["r²SCAN and HSE06 on the channel's crystal in our DFT code (8 atoms): 44 s on 16 vCPUs (Intel Xeon).", "melt, quench and vibrations of the glass with PET-MAD, 6 runs (99 atoms): 1,942 to 2,043 s each on 4 vCPUs (AMD EPYC).", "r²SCAN relaxation of the glass in our DFT code, 6 runs (99 atoms): 217 to 488 s each on 16 vCPUs (AMD EPYC, Intel Xeon).", "levels of the glass in our DFT code, once with HSE06 and twice with dielectric-dependent PBE0, 6 runs (99 atoms): 219 to 528 s each on 16 vCPUs (AMD EPYC, Intel Xeon).", "melt and quench of the insulator on the channel with PET-MAD, 10 runs (236 atoms): 1,180 to 1,805 s each on 16 vCPUs (AMD EPYC).", "r²SCAN relaxation of the stack in our DFT code, 10 runs (236 atoms): 239 to 751 s each on 16 vCPUs (AMD EPYC, Intel Xeon)."]}